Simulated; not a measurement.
{"formula": "YTi2Si4", "space_group": "Immm", "property": "plasma frequency and Fermi velocity", "method": {"name": "r²SCAN", "program": "The DFT code and BoltzTraP2 26.3.1", "known_error": "In our tests on 28 metals, its plasma frequencies missed the measured ones by 13% in the median and were mostly too high, most of all in the magnets Fe and FeSn, at 1.7 and 2.6 times the measured."}, "notes": ["BoltzTraP2 interpolated the bands from 278 irreducible k-points. The sums over the Fermi surface are at 300 K, without spin–orbit coupling. The plasma frequency is Drude's, unscreened. All electrons are taken to have one mean free path λ, which isn't calculated. Correlations that make electrons heavier are left out."], "values": {"plasma_frequency_eV": 3.17, "rms_fermi_velocity_1e5_m_per_s": 3.66, "resistivity_times_mean_free_path_1e-16_ohm_m2": 20.0, "lowest_plasma_frequency_eV": 2.76, "highest_plasma_frequency_eV": 3.68, "resistivity_times_mean_free_path_along_best_axis_1e-16_ohm_m2": 15.4, "resistivity_times_mean_free_path_along_worst_axis_1e-16_ohm_m2": 27.2}, "structure": {"cell": {"a": 3.77, "b": 3.775, "c": 16.272}, "sites": [["Y", "2a", 0, 0, 0], ["Ti", "4j", 0.5, 0, 0.1846], ["Si", "4i", 0, 0, 0.4275], ["Si", "4j", 0.5, 0, 0.3393]], "relaxed_in": "r²SCAN", "starting_structure": "a calculated one from the Alexandria database"}, "ground_state": {"method": "r²SCAN", "program": "dft", "energy_above_hull_meV_per_atom": 102, "magnetic_order": "none"}, "notes_on_the_results": {"notes": ["The plasma frequency is 3.68 eV along a, 3.01 along b and 2.76 along c, with a root mean square of 3.17. On their own k-mesh, these sums have 0.48 states per eV and atom at the Fermi level.", "The resistivity times λ is 15.4 × 10⁻¹⁶ Ω m² along a, 20.7 along b and 27.2 along c, with a harmonic mean of 20.0."]}, "run_times": {"this_property": ["r²SCAN single point with band energies (7 atoms, 432 k-points, bands at 110 k-points): 9 s on 4 vCPUs (AMD EPYC).", "r²SCAN single point with band energies, 2 runs (7 atoms, 432 k-points): 6 s (bands at 278 k-points) and 8 s (bands at 320 k-points) on 16 vCPUs (AMD EPYC).", "BoltzTraP2, band interpolation and Boltzmann transport, 2 runs (7 atoms, 5 bands): 3 s (110 irreducible k-points) and 4 s (278 irreducible k-points) on 4 vCPUs (AMD EPYC).", "Together these used 4.8 vCPU-minutes."]}}